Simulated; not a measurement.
{"material": "amorphous SiO₂/largely crystalline HfO₂ with an oxide layer of 75% Dy and 25% Ge", "family": "dipole layers between amorphous silica and largely crystalline hafnia", "design": {"dopant": "Ge", "codopant": "Dy", "share": 75}, "added_cations_1e14_per_cm2": {"Dy": 5.44, "Ge": 1.81}, "method": "Learned potentials made this structure. NEP89 quenched the two films, and PET-MAD relaxed them, and then, with every mass set to 25 u, melted the middle of the stack at 5000 K, held it at 3200 K for 4.5 ps, cooled it to 1400 K in 9 ps and then to 100 K, and relaxed it. r²SCAN in our DFT code at 500 eV (PAW, Γ point, dipole correction) then relaxed it for up to 12 steps, towards 0.12 eV/Å. Atoms tagged 0 stayed where the potentials put them, and those tagged 2 moved as one body. The undoped stacks' and crystalline oxides' values were calculated beforehand in our DFT code, with the same PAW files. A threshold shift is the vacuum step of a blank, which is the same stack with a layer of HfO₂, less this stack's. The learned potential is poor for open 4f shells, so it melted Y in place of Dy, and only the DFT relaxation tells the two apart. There Dy is trivalent, with its 4f electrons held in the core, so their levels are left out of the gap.", "check_against_measurements": "This method missed its check: for six elements, differences between mean shifts were 0.32 V off, where 0.25 was allowed and predicting no change gives 0.44. That supports a large change's direction, and not its size. The other quantities are unchecked. Measured with Dy alone, in other stacks: about −0.25 V from a 1 nm cap, of which an unknown share reached the interface (Van Elshocht et al., Journal of Vacuum Science and Technology B 27, 209, 2009). No measured shift was compared for Ge.", "limits": "There is no silicon channel, gate metal or fixed charge, and the layer was put at the interface by hand. The potentials have no explicit long-range electrostatics. PET-MAD's energies favour large dipoles more than r²SCAN's do, so it probably exaggerates differences between layers. The slab's free faces can set its gap. The melt's height is fixed by an assumed volume for each oxide, which the added thickness mostly repeats.", "note": "This is one small glass. Its step scatters from glass to glass by 0.6 to 1.2 V, depending on the layer, so only the mean of many is a prediction. A state's shares are as our DFT code divides it among the atoms, and another division would give other shares.", "caution": "Some of these results are doubtful; see the notes after them.", "zero_of_the_shifts": "The blank only adds HfO₂ to HfO₂, which should shift nothing, yet its vacuum step lies 0.26 ± 0.05 V from that of the stack with no layer, for an unknown cause. So the zero of these shifts is unsure by about that much, and those from the blank were mostly more negative than the measured ones.", "threshold_shift_of_all_cells_V": {"mean": -0.312, "standard_error": 0.073, "cells": 125, "mean_from_the_stack_with_no_layer": -0.043}, "r2SCAN": {"vacuum_step_hafnia_less_silica_eV": -2.417, "slab_gap_eV": 3.841, "highest_filled_state_shares": {"O": 0.94, "Si": 0.03, "Hf": 0.0, "Dy": 0.02, "Ge": 0.0}, "lowest_empty_state_shares": {"O": 0.4, "Si": 0.0, "Hf": 0.6, "Dy": 0.0, "Ge": 0.0}, "threshold_shift_V": 1.065, "largest_force_left_eV_per_angstrom": 0.221, "dopants": {"Dy": {"effective_coordination_number": 4.64, "oxygen_bond_angstrom": 2.231, "share_of_its_oxygens_on_Si": 0.48, "share_of_its_oxygens_on_Hf": 0.48}, "Ge": {"effective_coordination_number": 3.89, "oxygen_bond_angstrom": 1.765, "share_of_its_oxygens_on_Si": 0.38, "share_of_its_oxygens_on_Hf": 0.5}}, "Si_O_Si_bridges": 41, "oxygens_on_one_Si": 14, "O_O_bonds": 0}, "structure_from_the_learned_potentials": {"cell_angstrom": [10.5, 10.5, 29.0], "elements": "O O O O Si O O Si O Si O Si O O O O O Si Si O O Si Si Si O Si O O O Si O O O Si Si O O O Si O Si O O Si O Si O O Si O O O O O Si O O O O O O Si O Si Si O O O Si O O Si O O Hf O O O O O Hf O Hf Hf O O O Hf Hf O Hf Hf O O Hf Hf O O O O O O O O O Hf O O Hf Hf O O O O O O O Hf O O O Hf Hf Hf O Hf Hf O O O Hf O O O Hf O O O Hf O Hf O Hf O O O O Dy O O Dy Dy O Ge O Dy O Dy Ge O O O O O Dy", "tags": "111010101100111010101010011111110101000001110000000000011001110011110001112212122212112122222111111122121221212212112121112111222212211221112122111111111111111111111", "positions_angstrom": [[2.418, 5.754, 11.432], [7.844, 8.095, 9.83], [9.756, 9.531, 12.179], [5.884, 2.443, 5.499], [2.741, 1.516, 11.502], [0.564, 1.267, 5.414], [6.555, 4.658, 14.665], [8.22, 1.629, 8.299], [8.899, 5.896, 9.132], [3.738, 5.502, 10.478], [4.979, 0.571, 7.265], [3.121, 4.092, 7.682], [6.553, 2.189, 12.14], [0.624, 9.539, 9.848], [1.531, 8.219, 11.938], [8.508, 2.124, 5.26], [7.382, 8.458, 14.156], [9.2, 8.319, 5.876], [1.552, 8.528, 8.965], [8.0, 7.351, 5.27], [5.673, 0.738, 9.974], [5.835, 0.018, 8.518], [7.881, 4.528, 15.627], [1.862, 1.843, 8.776], [3.276, 1.653, 5.63], [4.343, 7.982, 8.967], [8.491, 1.95, 9.847], [3.255, 4.901, 9.058], [10.17, 6.478, 11.458], [1.248, 6.823, 11.162], [9.804, 4.034, 10.688], [1.296, 7.045, 9.561], [7.012, 6.582, 7.548], [9.114, 5.463, 10.665], [3.934, 6.487, 6.169], [3.089, 8.96, 9.271], [9.583, 1.3, 7.496], [5.411, 6.386, 5.475], [4.66, 1.943, 6.449], [0.157, 7.94, 5.227], [6.974, 6.236, 5.946], [1.688, 0.336, 11.94], [3.019, 1.687, 9.895], [9.809, 2.42, 10.7], [1.915, 0.639, 7.685], [9.534, 1.0, 5.893], [1.792, 3.168, 7.814], [2.84, 7.321, 5.31], [8.152, 7.243, 8.508], [7.395, 0.229, 8.111], [2.162, 9.77, 5.424], [4.149, 7.168, 7.611], [7.429, 4.682, 5.628], [3.195, 5.057, 6.394], [1.643, 8.293, 5.807], [4.173, 1.066, 12.119], [4.496, 6.939, 10.189], [9.048, 9.944, 5.625], [7.467, 2.858, 7.541], [7.814, 5.674, 11.628], [4.739, 4.555, 11.233], [5.731, 0.938, 11.587], [4.41, 3.12, 7.538], [1.981, 0.748, 6.039], [2.147, 3.612, 13.645], [0.567, 1.923, 9.786], [5.588, 8.954, 8.719], [2.21, 2.904, 12.16], [7.337, 3.072, 5.933], [9.196, 7.953, 7.479], [1.437, 8.235, 7.404], [0.72, 9.592, 11.508], [4.081, 3.223, 20.11], [2.371, 8.61, 17.887], [2.303, 0.49, 23.345], [0.55, 6.888, 23.769], [9.623, 6.374, 18.828], [2.306, 9.736, 21.761], [7.544, 3.305, 20.073], [5.804, 9.744, 21.757], [9.302, 0.491, 23.343], [5.803, 7.217, 21.958], [9.297, 10.082, 19.671], [5.803, 0.493, 23.341], [7.296, 5.779, 19.5], [7.975, 0.269, 14.815], [5.803, 1.967, 21.951], [5.798, 4.471, 19.679], [7.554, 8.33, 22.241], [7.554, 4.448, 23.714], [5.803, 5.743, 23.346], [0.554, 3.076, 22.243], [4.054, 4.447, 23.718], [3.94, 2.172, 16.279], [7.717, 7.22, 18.152], [0.591, 2.072, 18.537], [7.523, 0.528, 19.789], [0.459, 8.676, 19.797], [9.5, 3.359, 18.18], [6.412, 10.084, 12.314], [0.553, 4.446, 23.714], [9.304, 7.212, 21.948], [9.544, 0.752, 18.013], [7.556, 6.89, 23.768], [7.819, 8.529, 19.859], [7.554, 3.08, 22.24], [2.303, 7.209, 21.955], [5.712, 0.676, 17.965], [4.052, 8.328, 22.245], [9.15, 4.607, 19.647], [7.553, 9.698, 23.716], [0.552, 9.696, 23.712], [2.297, 3.292, 18.208], [2.303, 1.959, 21.953], [4.001, 0.516, 19.774], [3.968, 8.556, 20.078], [4.051, 6.889, 23.773], [9.258, 9.066, 15.127], [9.304, 1.962, 21.953], [4.198, 6.068, 16.852], [0.57, 3.616, 20.124], [2.472, 4.577, 19.694], [4.052, 3.079, 22.243], [3.905, 7.253, 18.326], [4.873, 10.295, 14.779], [2.291, 9.917, 19.548], [2.303, 5.739, 23.346], [5.802, 4.495, 21.759], [4.052, 1.639, 23.769], [4.054, 9.697, 23.718], [4.056, 1.932, 18.275], [7.552, 1.64, 23.766], [9.301, 9.74, 21.758], [0.64, 0.759, 20.032], [5.812, 9.877, 19.518], [9.304, 4.489, 21.757], [0.553, 1.637, 23.772], [9.194, 8.401, 17.109], [0.597, 7.432, 17.933], [9.739, 1.987, 12.243], [9.303, 5.742, 23.34], [5.621, 3.424, 17.975], [0.554, 8.325, 22.24], [2.305, 4.488, 21.762], [0.196, 10.408, 15.067], [3.642, 3.995, 14.079], [1.185, 4.955, 13.739], [4.705, 4.256, 15.882], [0.726, 6.405, 16.251], [9.289, 4.671, 14.779], [9.69, 1.804, 14.332], [6.325, 4.241, 12.473], [4.257, 5.764, 19.684], [0.077, 5.894, 14.712], [5.835, 8.174, 18.191], [7.586, 1.977, 17.974], [7.712, 5.691, 16.767], [8.153, 8.115, 11.929], [6.449, 9.998, 14.144], [1.925, 6.261, 18.855], [7.96, 2.935, 15.985], [9.871, 7.398, 14.15], [1.472, 2.411, 14.597], [2.191, 0.777, 17.843], [2.809, 0.72, 15.343]]}, "structure_after_r2SCAN": {"cell_angstrom": [10.5, 10.5, 29.0], "elements": "O O O O Si O O Si O Si O Si O O O O O Si Si O O Si Si Si O Si O O O Si O O O Si Si O O O Si O Si O O Si O Si O O Si O O O O O Si O O O O O O Si O Si Si O O O Si O O Si O O Hf O O O O O Hf O Hf Hf O O O Hf Hf O Hf Hf O O Hf Hf O O O O O O O O O Hf O O Hf Hf O O O O O O O Hf O O O Hf Hf Hf O Hf Hf O O O Hf O O O Hf O O O Hf O Hf O Hf O O O O Dy O O Dy Dy O Ge O Dy O Dy Ge O O O O O Dy", "tags": "111010101100111010101010011111110101000001110000000000011001110011110001112212122212112122222111111122121221212212112121112111222212211221112122111111111111111111111", "positions_angstrom": [[2.66, 5.771, 11.452], [7.826, 8.061, 9.836], [9.791, 9.482, 12.15], [5.884, 2.443, 5.499], [2.788, 1.368, 11.421], [0.564, 1.267, 5.414], [6.632, 4.302, 14.246], [8.22, 1.629, 8.299], [9.017, 5.928, 9.047], [3.907, 5.466, 10.431], [4.979, 0.571, 7.265], [3.121, 4.092, 7.682], [6.568, 1.918, 12.231], [0.688, 9.459, 9.852], [1.63, 8.176, 11.965], [8.508, 2.124, 5.26], [7.55, 8.178, 14.106], [9.2, 8.319, 5.876], [1.65, 8.495, 8.953], [8.0, 7.351, 5.27], [5.667, 0.62, 10.028], [5.835, 0.018, 8.518], [7.994, 4.158, 15.126], [1.862, 1.843, 8.776], [3.276, 1.653, 5.63], [4.427, 7.97, 8.948], [8.465, 2.041, 9.829], [3.286, 4.886, 9.061], [10.362, 6.423, 11.402], [1.45, 6.778, 11.156], [10.005, 4.026, 10.515], [1.484, 7.004, 9.559], [7.012, 6.582, 7.548], [9.325, 5.46, 10.544], [3.934, 6.487, 6.169], [3.176, 8.954, 9.28], [9.583, 1.3, 7.496], [5.411, 6.386, 5.475], [4.66, 1.943, 6.449], [0.157, 7.94, 5.227], [6.974, 6.236, 5.946], [1.718, 0.241, 11.976], [3.059, 1.55, 9.832], [9.855, 2.426, 10.6], [1.915, 0.639, 7.685], [9.534, 1.0, 5.893], [1.792, 3.168, 7.814], [2.84, 7.321, 5.31], [8.152, 7.243, 8.508], [7.395, 0.229, 8.111], [2.162, 9.77, 5.424], [4.149, 7.168, 7.611], [7.429, 4.682, 5.628], [3.195, 5.057, 6.394], [1.643, 8.293, 5.807], [4.155, 0.839, 12.156], [4.655, 6.906, 10.139], [9.048, 9.944, 5.625], [7.467, 2.858, 7.541], [8.023, 5.648, 11.498], [4.927, 4.462, 11.085], [5.744, 0.7, 11.65], [4.41, 3.12, 7.538], [1.981, 0.748, 6.039], [2.123, 3.423, 13.423], [0.572, 1.801, 9.751], [5.65, 8.938, 8.639], [2.211, 2.779, 11.922], [7.337, 3.072, 5.933], [9.196, 7.953, 7.479], [1.437, 8.235, 7.404], [0.759, 9.499, 11.499], [4.348, 2.463, 19.565], [2.582, 7.915, 17.455], [2.569, -0.252, 22.804], [0.816, 6.147, 23.229], [9.86, 5.632, 18.459], [2.572, 8.995, 21.22], [7.816, 2.521, 19.54], [6.07, 9.002, 21.217], [9.568, -0.251, 22.802], [6.069, 6.475, 21.418], [9.556, 9.321, 19.046], [6.069, -0.248, 22.801], [7.543, 4.999, 19.041], [7.875, -0.095, 15.109], [6.069, 1.225, 21.411], [6.084, 3.648, 19.144], [7.82, 7.589, 21.7], [7.82, 3.706, 23.174], [6.069, 5.001, 22.805], [0.821, 2.334, 21.702], [4.32, 3.706, 23.177], [4.132, 1.566, 15.697], [7.943, 6.536, 17.85], [0.847, 1.37, 17.935], [7.794, -0.228, 19.096], [0.745, 7.932, 19.426], [9.776, 2.645, 17.564], [6.434, 9.838, 12.357], [0.819, 3.704, 23.174], [9.57, 6.47, 21.408], [9.798, 0.047, 17.372], [7.822, 6.149, 23.227], [7.988, 7.802, 19.516], [7.82, 2.339, 21.7], [2.569, 6.467, 21.414], [5.904, -0.069, 17.394], [4.318, 7.587, 21.704], [9.404, 3.799, 19.103], [7.82, 8.957, 23.175], [0.818, 8.954, 23.171], [2.559, 2.614, 17.641], [2.569, 1.218, 21.413], [4.24, -0.185, 19.232], [4.237, 7.851, 19.578], [4.317, 6.147, 23.232], [9.373, 8.842, 15.166], [9.57, 1.22, 21.413], [4.362, 5.54, 16.271], [0.83, 2.829, 19.567], [2.763, 3.826, 19.162], [4.319, 2.338, 21.702], [4.151, 6.568, 17.823], [4.806, 9.592, 14.639], [2.549, 9.231, 19.046], [2.569, 4.998, 22.806], [6.069, 3.753, 21.219], [4.318, 0.898, 23.228], [4.32, 8.956, 23.178], [4.304, 1.202, 17.658], [7.818, 0.899, 23.226], [9.567, 8.998, 21.217], [0.853, 0.011, 19.412], [6.039, 9.174, 19.004], [9.57, 3.747, 21.216], [0.819, 0.896, 23.232], [9.452, 7.945, 17.098], [0.847, 6.717, 17.646], [9.714, 1.993, 12.118], [9.569, 5.0, 22.8], [5.895, 2.673, 17.401], [0.82, 7.584, 21.7], [2.571, 3.746, 21.221], [0.314, 10.117, 14.804], [3.61, 3.764, 13.829], [1.198, 4.768, 13.362], [4.871, 3.685, 15.432], [0.761, 5.798, 15.929], [9.277, 4.458, 14.17], [9.836, 1.556, 14.122], [6.655, 4.013, 12.072], [4.565, 4.973, 19.034], [0.078, 5.632, 14.353], [6.092, 7.493, 17.725], [7.788, 1.147, 17.173], [7.899, 5.223, 16.335], [8.264, 7.969, 11.906], [6.449, 9.574, 14.181], [2.22, 5.547, 18.425], [8.184, 2.579, 15.439], [9.975, 7.257, 14.075], [1.457, 2.207, 14.357], [2.453, 0.088, 17.26], [2.841, 0.219, 14.774]]}, "notes_on_the_results": {"known_limit": "Where our DFT code holds a lanthanide's 4f shell in the core, it uses pslibrary's PAW files with an added f projector. That projector was set by agreement with VASP, so a repeat in VASP isn't wholly independent. "}, "run_times": ["melt and quench of 2 cells with the learned potential PET-MAD, 64 runs (165 atoms): 2,456 to 5,057 s each on 4 vCPUs (AMD EPYC, Intel Xeon).", "r²SCAN relaxation in our DFT code, 128 runs (165 atoms): 150 to 1,393 s each on 16 vCPUs (AMD EPYC, Intel Xeon).", "HSE06 single point in our DFT code, 3 runs (165 atoms): 461 to 1,679 s each on 16 vCPUs (AMD EPYC, Intel Xeon)."]}